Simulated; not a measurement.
{"formula": "LiBO2", "space_group": "P2_1/c", "property": "electronic permittivity and Born charges", "method": {"name": "HSE06 perturbation theory, with the ions held, on the structure from r²SCAN", "program": "dft", "known_error": "In our tests of HSE06 on 19 crystals without moments, the electronic permittivity was typically 2% from the measured one, and at worst 35% too low."}, "notes": ["The indices and the reflectance, at normal incidence, hold well below the gap and above the vibrations, and the polarisability is by Clausius and Mossotti's relation. A single permittivity is a mean over directions, and the single index and the reflectance follow from the mean electronic permittivity. The principal indices are listed lowest first, and the birefringence is their spread.", "Tensors have x along a and y in the plane of a and b, and a Born tensor is that of the atom at its site's listed position, with a row for each direction of the field. An element's sites are numbered in the structure's order.", "The structure's stability wasn't tested in HSE06.", "The remaining notes are on the crystal's structure and ground state.", "A real form can lie above another if it is made at high pressure or temperature. DFT can also misrank two forms, as r²SCAN puts rutile above anatase, and hcp Co above bcc.", "The gap in r²SCAN is typically 20 to 30% too narrow, by our tests."], "structure": {"cell": {"a": 5.819, "b": 4.354, "c": 6.412, "beta": 114.88}, "sites": [["Li", "4e", 0.0654, 0.2123, 0.1546], ["B", "4e", 0.3751, 0.6756, 0.2271], ["O", "4e", 0.144, 0.724, 0.6819], ["O", "4e", 0.415, 0.1441, 0.7411]], "relaxed_in": "r²SCAN", "starting_structure": "a measured one from the Crystallography Open Database"}, "values": {"electronic_permittivity": 2.46, "refractive_index": 1.57, "principal_refractive_indices": [1.482, 1.607, 1.611], "birefringence": 0.129, "reflectance_below_the_gap": 0.049, "electronic_polarisability_Å3_per_formula_unit": 2.88, "electronic_permittivity_tensor": [[2.58, 0, 0.09], [0, 2.58, 0], [0.09, 0, 2.21]], "born_charges_e": [{"site": "Li", "mean": 1.06, "tensor": [[1.14, -0.03, 0.07], [0.03, 1.04, -0.03], [0.04, 0, 0.98]]}, {"site": "B", "mean": 2.17, "tensor": [[2.64, -0.27, 0.32], [0.24, 2.84, -0.06], [0.31, -0.13, 1.02]]}, {"site": "O1", "mean": -1.61, "tensor": [[-2.13, -0.3, -0.21], [-0.2, -1.46, -0.08], [-0.17, -0.08, -1.25]]}, {"site": "O2", "mean": -1.61, "tensor": [[-1.66, -0.65, -0.18], [-0.72, -2.43, -0.15], [-0.19, -0.14, -0.75]]}]}, "ground_state": {"method": "r²SCAN", "program": "dft", "energy_above_hull_meV_per_atom": 16, "magnetic_order": "none"}, "notes_on_the_results": {"notes": ["The remaining notes are on the crystal's structure and ground state.", "The crystal lies 16 meV per atom above another structure of this formula, a measured one (COD 9009881) in space group I-42d."]}, "run_times": {"this_property": ["HSE06 single point (16 atoms, 24 k-points): 10 s on 16 vCPUs (AMD EPYC).", "HSE06 DFPT permittivity and Born charges with their ground state (16 atoms, 24 k-points, 96-point k-mesh for the field's response in a reduced basis, 480-point k-mesh for the sum of the electric susceptibility, 12-point k-mesh for the exact exchange in that response): 19 min on 16 vCPUs (AMD EPYC).", "Together these used 5.0 vCPU-hours."]}}